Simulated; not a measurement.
{"property": "capture of carriers at a defect's level", "host": "4H-SiC", "formula": "SiC", "space_group": "P6_3mc", "defect": "Ge on a site of Si next to a vacancy of Si", "symbol": "Ge_Si–v_Si", "level": "(-2/-3)", "lies_on": "the quasi-cubic site of Si and the quasi-cubic site of Si", "series": ["Capture at the levels of Ge_Si–v_Si in 4H-SiC", "Capture at the (-2/-3) level of Ge_Si in 4H-SiC, alone and with a neighbouring defect", "Capture at the (-2/-3) level of v_Si in 4H-SiC, alone and with a neighbouring defect"], "method": "Every value is calculated by DFT, and not measured, in our plane-wave PAW DFT code. Each is under its method's name: the screened hybrid HSE06; DD-r²SCAN, which is r²SCAN with a share of 1/ε∞ = 0.151 of unscreened exact exchange; the middle-range hybrid HISS; or plain r²SCAN, whose gap is too narrow. The cell has 160 sites, on r²SCAN's lattice, with a shifted 2×2×2 k-mesh and smooth cutoffs centred on 390 eV (HSE06, DD-r²SCAN, HISS and r²SCAN). Each charge's start came from a search of many sites, shapes and spins in r²SCAN and HSE06, on an earlier build. HSE06 relaxed those starts. To find two states that a downhill path joins, one charge's structure is then given the other charge and relaxed. Each method relaxed both states at those spins, and followed each along the line through the minima, with closed shells kept unpolarised. Lower electronic states were searched for at both minima's structures, and not at the other points. The points take a looser SCF tolerance than the default, which moved a test's energy by under 0.2 meV. Where the carrier leaves its orbital on the defect, the difference of the two curves is extended as a straight line. Levels have Kumagai and Oba's correction (Phys. Rev. B 89, 195205), and count from that method's own band edges. The ions beyond the cell are added, as a second vibration that a point charge displaces, to the relaxation energies, Huang–Rhys factors, light, barriers and cross-sections. Cross-sections follow Alkauskas, Yan and Van de Walle (Phys. Rev. B 90, 075202), on each method's anharmonic curves. All take HSE06's electron–phonon coupling with the bands within 26 meV of the edge, uncorrected for the cell's charge, and a point charge's Sommerfeld factor at HSE06's harmonic mean mass. That analysis is by our own code. There is no spin–orbit coupling, dispersion term, vibrational entropy or narrowing of the gap by vibrations.", "lab_check": {"result": "This kind missed most of the marks that were set before it was compared with measurements. Only its levels passed. The figures are HSE06's, mostly for Si, Ge and GaN, and no gate oxide or silicon nitride was checked.", "levels": "Passed in HSE06 and DD-r²SCAN, and missed in the other two. 55 of 57 were found, and missed by 0.13 eV on average (10% of the gap), and by up to 0.67. DD-r²SCAN's missed by 0.13, HISS's by 0.18 and r²SCAN's by 0.28. Differences within a host missed by 0.14 eV, which is 90% of their mean size, though those over 0.2 eV had the right sign in 93% of pairs. The only three in oxides (Ga₂O₃ and ZnO) were all about 0.4 eV too shallow (34 to 71% of their depth). HSE06's gaps of GaN and AlN are 8% too narrow, and the other hybrids' 5 to 16% too wide. Oxides' gaps may be further off.", "relaxation_energies": "Missed. 20 were too large by 0.17 eV on average (53% of the measured mean), as an offset and not a factor, and the other hybrids' were larger still. In GaN about 0.07 eV of that comes from how the measured ones are defined. Changes within a host were good to 28%, and those over 0.1 eV had the right sign in 96% of pairs. Ten phonon energies were 37% too low, largely as they leave out the ions beyond the cell.", "light": "Missed. All 16 energies were too low, by 0.45 eV on average (17%; DD-r²SCAN's missed by 12% and HISS's by 11%) and by up to 1.3 in ZnO, though changes over 0.2 eV within a host all had the right sign. Ten widths in GaN were within 11% on average, but their order was unreliable.", "cross_sections": "Missed badly. 30 of 44 got a value. The 16 that release under three times their relaxation energy were off by a median factor of 10, and by up to 10⁵. The other 14 were off by a median factor of about 6,000, and by up to 10¹⁰ or more, nearly all too low, as were all 7 at attractive centres.", "barriers": "Missed. The cross-sections' own had a value for only 11, which missed by 0.02 eV on average, or as much as their size. Of the 16 classical barriers on the curves, 8 were under 0.1 eV, and the rest were 0.12 to 2.3 eV. So a high barrier or a small cross-section here doesn't show that the real capture is slow."}, "known_error": "A random sample, of 69 levels of 25 defects, was repeated in HSE06 in a cell about twice as large, at one k-point. In gaps over 2 eV the levels moved by 0.3% of the gap on average, the relaxation energies by 1.5% of their mean and the barriers by 5% of theirs. In narrower gaps those were 1.3%, 7% and 27%, the last mostly in a few cases. Cross-sections typically moved under twofold, but at worst by over 10⁵ (in Ge). By the later, fuller set of those repeats, about one in nine distances between the minima, and one in seven Huang–Rhys factors, moved by 10% or more. Searching 26 crossings in all coordinates changed their barriers by about 20% of their mean, and lowered 5 by over 0.1 eV. In a small cell, VASP's HSE06 repeated 172 sums of the two relaxation energies to 0.3% of their mean in the wider gaps, and to 0.5% in the narrower. In one more it ended in another electronic state, and was 55% higher. A barrier that rests on an extended curve is rough. Searching 61 defects again, with three times the random moves, found a lower state at 7 of their 183 stable charges (4%).", "definitions": "Q is the mass-weighted distance along the straight line from the higher charge's minimum (x = 0) to the lower's (x = 1). A charge's relaxation energy is its energy at the other's structure above its own minimum. Its phonon energy is from the cell's curvature along Q about that minimum, and its Huang–Rhys factor counts the phonons in its relaxation. A barrier on the curves is the least classical energy at which the two states meet, with the carrier at its band's edge. Tunnelling or a crossing off the line can make a real activation energy far lower, and a repulsive centre's field adds to it. Marcus's is (released − λ)²/4λ, for the mean relaxation energy λ, where the two are within twofold. A capture is inverted if it releases more than the final charge's relaxation energy. Light's energies are vertical ones, between the level and that band's edge. They're given where they lie in the gap and both charges keep the carrier on the defect, and don't show that it glows. A width is at half height, for a Gaussian. It takes one vibration along the line for all those in the cell, and so is narrower than they would give wherever soft and stiff ones both take part. A cross-section is for direct capture by many phonons alone, into one final structure, and is the coefficient over √(3kT/m), with the density-of-states mass. It leaves out capture through excited or hydrogen-like states, other vibrations, Auger capture and light, so a real one can be far larger. The carrier is taken to be in its band, though many oxides trap holes by themselves. A host's atom between the sites, with an empty site beside it, has sometimes just swung aside by about 1 Å, with its bonds whole. A small v is a vacancy.", "notes_with_values_in_HSE06_unless_they_name_another_method": ["Some of these results are doubtful; see the notes after them."], "band_gap_eV": {"HSE06": 3.14, "DD-r²SCAN": 3.5, "HISS": 3.68, "r²SCAN": 2.61}, "level_above_valence_band_eV": {"HSE06": 2.68, "DD-r²SCAN": 2.86, "HISS": 3.04, "r²SCAN": 2.37}, "distance_between_the_minima_u½Å": {"HSE06": 0.71, "DD-r²SCAN": 0.74, "HISS": 0.78, "r²SCAN": 0.66}, "longest_move_of_an_atom_Å": {"HSE06": 0.07, "DD-r²SCAN": 0.07, "HISS": 0.08, "r²SCAN": 0.06}, "part_of_each_relaxation_energy_from_ions_beyond_the_cell_eV": 0.09, "states": [{"charge": -2, "net_spin_μB": 2, "structure_in_HSE06": "One Ge lies on a 4-fold site of Si, with 4 C at 1.90 to 1.98 Å. A 4-fold site of Si is empty, 3.04 Å from the Ge.", "relaxation_energy_eV": {"HSE06": 0.33, "DD-r²SCAN": 0.35, "HISS": 0.43, "r²SCAN": 0.28}, "phonon_energy_meV": {"HSE06": 64, "DD-r²SCAN": 65, "HISS": 68, "r²SCAN": 62}, "Huang_Rhys_factor": {"HSE06": 4.4, "DD-r²SCAN": 4.8, "HISS": 5.8, "r²SCAN": 3.9}}, {"charge": -3, "net_spin_μB": 1, "structure_in_HSE06": "One Ge lies on a 4-fold site of Si, with 4 C at 1.90 to 1.99 Å. A 4-fold site of Si is empty, 3.04 Å from the Ge.", "relaxation_energy_eV": {"HSE06": 0.35, "DD-r²SCAN": 0.38, "HISS": 0.44, "r²SCAN": 0.3}, "phonon_energy_meV": {"HSE06": 69, "DD-r²SCAN": 69, "HISS": 72, "r²SCAN": 67}, "Huang_Rhys_factor": {"HSE06": 4.6, "DD-r²SCAN": 5.0, "HISS": 5.7, "r²SCAN": 3.9}}], "electron_capture": {"reaction": "Ge_Si–v_Si(-2) + e⁻ → Ge_Si–v_Si(-3)", "centre": "repulsive", "energy_released_eV": {"HSE06": 0.46, "DD-r²SCAN": 0.64, "HISS": 0.64, "r²SCAN": 0.24}, "barrier_rests_on_an_extended_curve_in": "HSE06, DD-r²SCAN and HISS", "barrier_on_the_curves_eV": {"HSE06": 0.01, "DD-r²SCAN": 0.05, "HISS": 0.02, "r²SCAN": 0.0}, "Marcus's_barrier_eV": {"HSE06": 0.01, "DD-r²SCAN": 0.05, "HISS": 0.02, "r²SCAN": 0.0}, "emitted_light_eV": {"HSE06": 0.11, "DD-r²SCAN": 0.26, "HISS": 0.19}, "absorbed_light_that_frees_the_carrier_eV": {"HSE06": 0.79, "DD-r²SCAN": 1.0, "HISS": 1.07, "r²SCAN": 0.52}, "doubts_on_the_cross_section": "The coupling was taken at a minimum beyond the stretch over which the curves follow one orbital, so it may be another orbital's.", "direct_multiphonon_cross_section_at_300_K_cm²": {"HSE06": 8.5e-21, "DD-r²SCAN": 4.9e-21, "HISS": 7.5e-21, "r²SCAN": 7.1e-21}, "its_range_among_the_hybrids_in_decades": 0.2, "in_HSE06": {"coupling_eV_per_u½Å": 0.0052, "coupling_taken_at": "Ge_Si–v_Si(-3)", "Sommerfeld_factor_at_300_K": 0.00034, "coefficient_at_300_K_cm³_per_s": 1.7e-13, "cross_section_cm²": {"150 K": 7.5e-22, "450 K": 2.5e-20}, "its_activation_energy_near_300_K_eV": 0.08}}, "hole_capture": {"reaction": "Ge_Si–v_Si(-3) + h⁺ → Ge_Si–v_Si(-2)", "centre": "attractive", "energy_released_eV": {"HSE06": 2.68, "DD-r²SCAN": 2.86, "HISS": 3.04, "r²SCAN": 2.37}, "barrier_rests_on_an_extended_curve_in": "HSE06, DD-r²SCAN, HISS and r²SCAN", "barrier_on_the_curves_eV": {"HSE06": "over 2.5", "DD-r²SCAN": "over 2.5", "HISS": "over 2.5", "r²SCAN": "over 2.5"}, "Marcus's_barrier_eV": {"HSE06": "over 2.5", "DD-r²SCAN": "over 2.5", "HISS": "over 2.5", "r²SCAN": "over 2.5"}, "emitted_light_eV": {"HSE06": 2.35, "DD-r²SCAN": 2.51, "HISS": 2.61, "r²SCAN": 2.09}, "its_width_at_0_K_eV": {"HISS": 0.43, "r²SCAN": 0.32}, "absorbed_light_that_frees_the_carrier_eV": {"HSE06": 3.03, "DD-r²SCAN": 3.24, "HISS": 3.49}, "doubts_on_the_cross_section": "In HSE06 the capture releases over three times its relaxation energy, where one vibration gives far too little, and other routes usually take over. An attractive centre often captures much faster through its hydrogen-like states.", "direct_multiphonon_cross_section_at_300_K_cm²": {"HSE06": "under 1e-24", "DD-r²SCAN": "under 1e-24", "HISS": "under 1e-24", "r²SCAN": "under 1e-24"}, "in_HSE06": {"coupling_eV_per_u½Å": 0.024, "coupling_taken_at": "Ge_Si–v_Si(-2)", "Sommerfeld_factor_at_300_K": 40.0}}, "agreement_between_methods": {"the_level_lies": {"in the gap's upper half": "HSE06, DD-r²SCAN, HISS and r²SCAN"}, "the_lower_barrier_on_the_curves_is": {"the electron's": "HSE06, DD-r²SCAN, HISS and r²SCAN"}, "the_electron's_capture_is": {"inverted": "HSE06, DD-r²SCAN and HISS", "not inverted": "r²SCAN"}, "the_hole's_capture_is": {"inverted": "HSE06, DD-r²SCAN, HISS and r²SCAN"}, "range_of_λ_among_the_hybrids_as_percent_of_its_mean": 26}, "atoms_in_HSE06": {"orbital_that_takes_the_carrier": "By Löwdin's projections at x = 0.5 and one k-point, which can make like atoms differ, it has 49% on C7 (mostly p) and 16% on C5 (mostly p), and 5% on the half of the atoms that is furthest from the defect.", "bonds_and_near_distances_that_change_most_Å_from_-2_to_-3": ["Si4–C7 1.837 → 1.778", "Si2–C7 1.833 → 1.774", "C7–Si3 1.833 → 1.784", "C7–C5 3.367 → 3.406", "C1–C5 3.283 → 3.317", "C6–C5 3.357 → 3.387", "Si4–C8 1.882 → 1.909", "C5–Si1 1.803 → 1.776", "Si2–C9 1.885 → 1.909"], "shortest_distances_between_a_vacancy's_neighbours_Å": ["C–C 3.28 → 3.32 (3.08 in the perfect crystal)", "C–C 3.36 → 3.38 (3.08 in the perfect crystal)", "C–C 3.36 → 3.39 (3.08 in the perfect crystal)", "C–C 3.37 → 3.39 (3.08 in the perfect crystal)", "C–C 3.37 → 3.41 (3.08 in the perfect crystal)", "C–C 3.39 → 3.39 (3.08 in the perfect crystal)"], "columns": "atom | place at x = 0, in Å from the defect's middle | move to x = 1, in Å | moments at x = 0 and 1, in μB | Bader charges likewise", "nearest_atoms": ["Ge1 | -0.77 -1.31 0.01 | -0.01 0.01 -0.01 | 0.04 0.04 | 1.62 1.62", "C1 | 0.83 -0.60 -0.73 | 0.00 -0.01 0.00 | 0.53 0.56 | -1.99 -1.96", "C2 | -0.78 -1.35 1.96 | 0.00 0.00 0.00 | 0.00 0.00 | -2.57 -2.57", "C3 | -2.37 -0.43 -0.66 | -0.01 0.01 0.00 | 0.00 0.00 | -2.57 -2.56", "C4 | -0.78 -3.18 -0.65 | 0.00 0.00 0.00 | 0.03 0.03 | -2.57 -2.58", "C5 | 2.43 2.27 -0.71 | 0.04 0.00 0.00 | 0.19 0.04 | -2.63 -2.76", "C6 | 0.75 1.31 2.03 | 0.01 -0.01 0.02 | 0.04 0.02 | -2.75 -2.77", "C7 | -0.94 2.29 -0.71 | 0.00 -0.02 0.00 | 0.52 0.03 | -2.31 -2.77", "Si1 | 3.80 1.33 -0.02 | 0.01 0.01 -0.01 | 0.02 0.00 | 2.87 2.88", "Si2 | -2.32 1.32 0.00 | 0.02 0.04 -0.03 | 0.05 0.00 | 2.88 2.88", "Si3 | -0.76 3.98 0.00 | -0.02 -0.06 -0.03 | 0.05 0.01 | 2.88 2.87", "Si4 | -0.77 2.20 -2.54 | -0.02 0.00 0.06 | 0.05 0.00 | 2.86 2.86", "C8 | 0.77 1.32 -3.17 | -0.01 0.01 0.00 | 0.03 0.02 | -2.85 -2.86", "C9 | -2.32 1.31 1.89 | 0.00 0.00 -0.01 | 0.00 0.00 | -2.87 -2.87"]}, "curves_in_HSE06": {"columns": "x | Q in u½Å | the cell's energy in eV above its own minimum, of Ge_Si–v_Si(-2) | of Ge_Si–v_Si(-3). Brackets mark a point that the curve leaves out, as one charge's electrons are changing their state there or before it, and a dash one that wasn't obtained.", "points": ["-3.37 | -2.40 | 2.585 | –", "-2.43 | -1.73 | 1.386 | –", "-1.56 | -1.11 | 0.591 | –", "-0.75 | -0.53 | 0.138 | (0.547)", "0.00 | 0.00 | 0.000 | 0.264", "0.25 | 0.18 | 0.016 | 0.153", "0.50 | 0.36 | 0.063 | 0.069", "0.75 | 0.54 | 0.140 | 0.018", "1.00 | 0.71 | (0.238) | 0.000", "1.71 | 1.22 | (0.518) | 0.149", "2.41 | 1.72 | – | 0.613", "3.11 | 2.22 | – | 1.413", "3.82 | 2.72 | – | 2.614"]}, "host_crystal": {"primitive_cell_Å": ["3.0779 0.0000 0.0000", "-1.5390 2.6655 0.0000", "0.0000 0.0000 10.0772"], "supercell_matrix": [[0, 4, 0], [2, -1, -1], [-5, -2, 0]], "nearest_image_Å": 12.3, "means_over_directions_in_r²SCAN": {"optical_permittivity": 6.64, "static_permittivity": 10.0, "mean_longitudinal_optical_phonon_meV": 121}, "masses_of_one_band_and_valley_in_HSE06": {"electron": {"density_of_states": 0.35, "harmonic_mean": 0.34}, "hole": {"density_of_states": 1.6, "harmonic_mean": 0.68}}}, "notes_on_the_results": {"notes_with_values_in_HSE06_unless_they_name_another_method": ["In the search for starts Ge_Si–v_Si(-2) had another spin within 0.1 eV, so its spin is undecided.", "In the search for starts this pair at -2 and -3 lay above its separated parts at every Fermi level, so there it isn't bound, and would last only while they can't move.", "In HSE06 and DD-r²SCAN the carrier changes its orbital on the defect between the minima. The curves keep to one orbital, so barriers beyond that change are less sure."]}, "run_times": ["HSE06 relaxation and search for lower electronic states in our DFT code, 3 runs (159 atoms): 25 to 42 s each on one H100.", "HSE06 in our DFT code: both charges' relaxations, the points of both curves, and the searches for lower electronic states (159 atoms): 215 s on one H100.", "HSE06 relaxation of the perfect supercell, and band edges in the primitive cell, in our DFT code (160 atoms): 12 s on one H200.", "HSE06 electron–phonon couplings with the band edges in our DFT code (159 atoms): 141 s on one H100.", "DD-r²SCAN in our DFT code: both charges' relaxations, the points of both curves, and the searches for lower electronic states (159 atoms): 254 s on one H100.", "DD-r²SCAN relaxation of the perfect supercell, and band edges in the primitive cell, in our DFT code (160 atoms): 15 s on one H100.", "HISS in our DFT code: both charges' relaxations, the points of both curves, and the searches for lower electronic states (159 atoms): 212 s on one H100.", "HISS relaxation of the perfect supercell, and band edges in the primitive cell, in our DFT code (160 atoms): 33 s on one H200.", "r²SCAN in our DFT code: both charges' relaxations, the points of both curves, and the searches for lower electronic states (159 atoms): 1,202 s on 32 vCPUs (AMD EPYC 9755).", "r²SCAN relaxation of the perfect supercell, and band edges in the primitive cell, in our DFT code (160 atoms): 17 s on 32 vCPUs (AMD EPYC)."]}